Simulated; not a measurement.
{"formula": "Na2CoF4", "space_group": "Pbam", "property": "refractive index and optical absorption", "method": {"name": "r²SCAN+U by independent particles, moved to HSE06's gap, without excitons, local fields, phonons or spin–orbit coupling", "program": "dft", "known_error": "We have no test on magnets, and in our tests on 54 other crystals with direct gaps over 1.2 eV, it missed the refractive index measured below the gap by 3% on average."}, "notes": ["In a magnet one shift for all transitions is crude, and those within an ion's own shell, which colour many such crystals, are missing.", "The onsets share the error of HSE06's gap. In our tests on 44 magnetic insulators of 3d metals, HSE06 missed the measured gap, mostly an edge of absorption, by 0.7 eV on average, and was usually too wide.", "Coordinates of k are in the reciprocal axes of the conventional cell.", "The remaining notes are on the crystal's structure and ground state.", "In our tests on five chlorides and bromides, the gap in r²SCAN with a U was up to 1.5 eV too narrow. We have tested no fluoride, whose gap may be several eV too narrow.", "r²SCAN+U can choose the wrong magnetic order, or give one to a crystal that really has none."], "caution": "Some of these results are doubtful; see the notes after them.", "values": {"refractive_index_at_long_wavelengths": 1.42, "electronic_permittivity": 2.02, "refractive_index_at_589_nm": 1.43, "refractive_index_at_589_nm_by_polarisation": {"along a": 1.42, "along b": 1.43, "along c": 1.44}, "birefringence_at_long_wavelengths": 0.012, "birefringence_at_589_nm": 0.013, "abbe_number": 79, "onset_of_direct_absorption_at_1_per_μm_eV": 6.45, "onset_above_band_gap_eV": 1.37, "onset_of_direct_absorption_at_10_per_μm_eV": 7.93, "direct_absorption_at_589_nm_per_μm": 0, "efficiency_of_an_ideal_solar_cell_0.5_μm_thick_by_direct_absorption_percent": 0.0}, "structure": {"cell": {"a": 5.561, "b": 9.491, "c": 3.185}, "sites": [["Na", "4g", 0.0696, 0.319, 0], ["Co", "2b", 0, 0, 0.5], ["F", "4g", 0.2304, 0.0436, 0], ["F", "4h", 0.1369, 0.8051, 0.5]], "relaxed_in": "r²SCAN+U (U = 2.3 eV on Co)", "starting_structure": "a guess, made by putting other elements into another crystal's structure, and relaxing or resizing it with learned potentials"}, "ground_state": {"method": "r²SCAN+U", "program": "dft", "energy_above_hull_meV_per_atom": 0, "magnetic_order": "antiferromagnetic", "kind_of_order_is_decided_in_this_method": false}, "notes_on_the_results": {"notes": ["Every transition is moved up by 1.15 eV, which makes the least direct gap 5.08 eV, as in HSE06. That is also its band gap.", "The transition across r²SCAN+U's least direct gap, at the zone-boundary point k = (0, 0, 0.5), is forbidden or nearly so: its Kane energy 2|p|²/m is under 0.01 eV. No transition at that point up to 3.0 eV higher has a mean Kane energy of 1 eV.", "Direct absorption that is under 1 per μm, but can still matter in a thick piece, begins at the least direct gap of 5.08 eV.", "Some polarisation reaches 1 per μm at 5.36 eV, but from 5.51 to 6.41 eV none does, and only at 7.05 eV do they all. By axis, it is first reached at 7.00 eV along a, 6.89 eV along b and 5.36 eV along c. In between, the strongest absorption falls back to 0.10 per μm, at 5.71 eV.", "Up to 12 eV, the mean ε₂, smoothed by 0.1 eV, has peaks of 1.4 at 9.3 eV, 1.8 at 9.9 eV and 1.3 at 10.7 eV.", "A weaker band lies below the main absorption, and the onset at 1 per μm may be either's.", "The remaining notes are on the crystal's structure and ground state.", "The magnetic order is undecided, since the lowest states are too close to rank with confidence."]}, "run_times": {"this_property": ["HSE06 single point with band energies (14 atoms, 30 k-points, bands at 6 k-points, spin-polarised): 49 s on 16 vCPUs (Intel Xeon).", "r²SCAN+U single point with independent-particle optics (14 atoms, 216 k-points, 108-point k-mesh for the optics, 112 bands, k·p interpolation between the k-points, spin-polarised): 33 s on 16 vCPUs (AMD EPYC).", "r²SCAN+U single point with independent-particle optics (14 atoms, 216 k-points, 1 k-point for the optics, 34 empty bands, spin-polarised): 42 s on 16 vCPUs (Intel Xeon).", "Together these used 33 vCPU-minutes."]}}